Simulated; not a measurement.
{"formula": "Tl2OsBr4F2", "space_group": "C2/m", "property": "Bader charges", "method": {"name": "r²SCAN+rVV10, with Bader's analysis of the density", "program": "our DFT code", "known_error": "In our tests on over 100 crystals, our DFT code's and VASP's mean charges of an element differed by 0.01 e in the median, and by about 0.3 e at most, in perchlorates, where our DFT code's match a calculation with all the electrons."}, "notes": ["A Bader charge is not an oxidation state: in a salt it's usually smaller, and in an alloy it also counts how the atoms share the space.", "Our own script averages the atoms' charges, and gives any maximum of the density on a bond between two like atoms of a non-metal or metalloid to those atoms.", "The values leave out spin–orbit coupling.", "The remaining notes are on the crystal's structure and ground state.", "Without a U, the gap in r²SCAN+rVV10 of a compound with moments on an open d shell can be several times too narrow.", "With spin–orbit coupling a gap in r²SCAN+rVV10 is usually too narrow, so it needn't be nearer the real one than the gap without.", "The magnetic orders were compared without spin–orbit coupling, which is strong on Os, and can change which is lowest.", "r²SCAN+rVV10 can choose the wrong magnetic order, or give one to a crystal that really has none."], "caution": "The crystal's structure or ground state is in some doubt; see the notes after the results.", "values": {"mean_charges_e": {"Tl": 0.75, "Os": 1.6, "Br": -0.44, "F": -0.66}, "mean_basin_volumes_Å3": {"Tl": 30.0, "Os": 14.1, "Br": 30.7, "F": 15.4}}, "structure": {"cell": {"a": 11.273, "b": 7.244, "c": 5.671, "beta": 100.48}, "sites": [["Tl", "4i", 0.3341, 0, 0.6957], ["Os", "2a", 0, 0, 0], ["Br", "8j", 0.1004, 0.2465, 0.7997], ["F", "4i", 0.1347, 0, 0.2592]], "relaxed_in": "r²SCAN+rVV10", "starting_structure": "a calculated one from the Alexandria database"}, "ground_state": {"method": "r²SCAN+rVV10", "program": "our DFT code", "energy_above_hull_meV_per_atom": 23, "magnetic_order": "antiferromagnetic"}, "notes_on_the_results": {"notes": ["The remaining notes are on the crystal's structure and ground state.", "The crystal's relaxation moved far from the starting structure."]}, "run_times": {"this_property": ["Our DFT code, r²SCAN+rVV10 single point with Bader charges (18 atoms, 96 k-points, spin-polarised): 35 s on 16 vCPUs (Intel Xeon)."]}}